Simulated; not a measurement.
{"formula": "Ba3Ge2B6O16", "space_group": "P-1", "property": "vacancy", "of": {"defect": "O vacancy", "site": ["O", "2i", 0.2899, 0.9555, 0.6783], "charge": 0}, "method": {"name": "r²SCAN supercell, relaxed in a fixed cell", "program": "dft", "known_error": "In 25 pure metals the vacancy's energy was 0.3 eV from the measured one on average and up to 1.1 eV off, and O's in twelve oxides 0.8 eV and up to 1.9; no alloy or metallic compound was checked, and of magnetic compounds only two oxides, whose O vacancies were 0.3 and 0.9 eV too high."}, "notes": ["It is in a supercell of 108 atoms that repeats every 10.7 Å.", "In the compound the chemical potential of O is at most its element's, and wherever it is lower, the vacancy costs less by as much.", "Only the neutral defect was calculated, though in a crystal with a gap a charged one may cost less.", "An element's sites are numbered in the order in which the structure lists them.", "The remaining notes are on the crystal's structure and ground state.", "The gap in r²SCAN is typically 20 to 30% too narrow, by our tests."], "structure": {"cell": {"a": 5.107, "b": 7.649, "c": 8.636, "alpha": 77.4, "beta": 77.34, "gamma": 88.23}, "sites": [["Ba", "1a", 0, 0, 0], ["Ba", "2i", 0.1185, 0.5788, 0.7406], ["Ge", "2i", 0.2708, 0.1696, 0.558], ["B", "2i", 0.3093, 0.7559, 0.2948], ["B", "2i", 0.4604, 0.3044, 0.9729], ["B", "2i", 0.4702, 0.0918, 0.2464], ["O", "2i", 0.0178, 0.7178, 0.3717], ["O", "2i", 0.1944, 0.3221, 0.9956], ["O", "2i", 0.2673, 0.1765, 0.3556], ["O", "2i", 0.2899, 0.9555, 0.6783], ["O", "2i", 0.3668, 0.9392, 0.2034], ["O", "2i", 0.3707, 0.6333, 0.1805], ["O", "2i", 0.4129, 0.7749, 0.9027], ["O", "2i", 0.4604, 0.7031, 0.4261]], "relaxed_in": "r²SCAN", "starting_structure": "a measured one from the Crystallography Open Database"}, "values": {"formation_energy_with_its_atom_put_in_its_element_eV": 3.94, "the_same_with_no_atom_moved_eV": 5.2, "element_as": "O₂ molecules", "change_of_net_moment_muB": 0.0}, "ground_state": {"method": "r²SCAN", "program": "dft", "energy_above_hull_meV_per_atom": 0, "magnetic_order": "none"}, "notes_on_the_results": {"notes": ["Of the sites that DFT relaxed, the cheapest is O4.", "Relaxing moves the nearest atoms: 1 B by 0.36 Å outwards; 1 Ge by 0.28 Å inwards.", "The crystal's gap in r²SCAN is 5.08 eV, and the vacancy leaves 2.0 electrons in it, about 1.0 eV above the valence band.", "A learned potential (PET-OMat) gave DFT its first guesses, and found no other low minimum by pushing the atoms around this vacancy. From the undistorted crystal, DFT reached the same energy. Also relaxed: O3, 0.07 eV higher (its largest move is B's 0.36 Å, its shortest new contact is Ba–O at 2.97 Å and its highest filled level lies about 1.0 eV above the valence band); O8, 0.08 eV higher (its largest move is B's 0.41 Å and its highest filled level lies about 1.1 eV above the valence band); O1, 0.10 eV higher (its largest move is B's 0.40 Å and its highest filled level lies about 1.0 eV above the valence band). Further sites were relaxed only with that potential, which puts O5, O6, O7 and O2 higher, though it can misrank them."]}, "run_times": {"this_property": ["The learned potential PET-OMat, relaxations of a supercell with a vacancy (107 atoms, 8 defect positions): 3.6 min on 16 vCPUs (AMD EPYC).", "r²SCAN relaxation in a fixed cell, 7 runs (8 k-points): from 34 s (108 atoms, 5 steps) to 68 s (107 atoms, 12 steps) on 16 vCPUs, summing to 6.0 min.", "r²SCAN relaxation in a fixed cell, 2 runs (107 atoms, 8 k-points): 7 s (10 steps) and 7 s (11 steps) on one H100 GPU.", "r²SCAN single point, 9 runs (107 atoms): from 37 s (8 k-points, spin-polarised) to 72 s (18 k-points) on 16 vCPUs, summing to 7.7 min.", "r²SCAN single point, 5 runs (107 atoms): from 5 s (18 k-points) to 6 s (8 k-points, spin-polarised) on one H100 GPU, summing to 26 s.", "r²SCAN single point, 12 runs: from 49 s (27 atoms, 32 k-points) to 6.5 min (107 atoms, 8 k-points, spin-polarised) on 4 vCPUs, summing to 27 min.", "Together these used 6.4 vCPU-hours and 40 s of an H100.", "Its runs, timed or not, include those on the perfect crystal, but not any shared ones behind its element's energy."]}}